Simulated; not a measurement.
{"material": "amorphous In₅₇Zn₄₃ oxide", "family": "amorphous oxide semiconductors", "design": {"base": "In", "second": "Zn", "second_percent": 43, "third": null, "third_percent": 0, "fourth": null, "fourth_percent": 0}, "nominal_atomic_percent": {"In": 24.95, "O": 56.24, "Zn": 18.82}, "method": "The learned potential PET-MAD-S 1.6 cooled 6 melts of about 99 atoms (starting temperature 2900 to 3500 K) at 64 to 230 K/ps, with its pressure corrected to DFT's, to 45% of their starting temperature, and then to 300 K in a few ps. r²SCAN+rVV10 then relaxed each glass's atoms and volume at 0 K. Springs kept the hot anions from pairing. So fast a quench leaves more disorder than a real glass has, and the composition may really crystallise or unmix. VASP then calculated the cells in r²SCAN+rVV10 at one k-point, without spin. A cell counts as relaxed if no force is over 0.15 eV/Å. A learned potential proposes how the ions follow a strain or a field, and directions in which it slides are pinned. That can leave one cell's modulus a fifth too high. The moduli are Voigt's averages, an upper bound. Neighbours are counted within 1.32 times the cation's usual distance to its three nearest anions, and their means are over the cations. The mean bond length averages each kind of bond's median. The formation energy is from the elements' crystals and molecules, whose runs had their own cutoff and k-meshes, with no correction. The electrons' responses are plain r²SCAN's. ε∞ is from our DFT code, by perturbation theory on a 3×3×3 mesh, with the cells as VASP had relaxed them. The ions' part of κ is VASP's, with Born charges from a finite field at one k-point. The spectrum is VASP's, of independent electrons on a 3×3×3 mesh, with the empty bands raised by HSE06's shift. Tauc's line is fitted where α is 30,000 to 200,000 per cm, and no gap is given where it ends well below the cells' lowest transitions. The index is at 633 nm, from our DFT code's ε∞, with that spectrum's dispersion.", "check_against_measurements": {"summary": "Against measurements on dense films and bulk glasses of oxides and oxynitrides, this method's mean error, and its root-mean-square error in a change, were: density 1% low and 5% (45 cases); Young's modulus 18% low and 21% (29 cases); index 1% high and 3% (34 cases); dielectric constant κ 3% low and 37% (76 cases); Tauc gap 13% low and 23% (31 cases, and 1 with no value). Over amorphous materials of all sorts, they were 1% high and 2% for 50 bond lengths, and 1% high and 13% for 53 coordination numbers. No formation energy or thermal conductivity was compared. Those cases had ε∞ from VASP's finite field at one k-point, so the index and κ with our DFT code's ε∞ haven't been compared with measurements.", "properties": {"density": {"bar": "met", "least_change_taken_as_resolved": "12%"}, "Young's modulus": {"bar": "missed, with an error in a change of 21% (23% among films), against a bar of 11% and 64% for predicting no change", "least_change_taken_as_resolved": "26%"}, "refractive index": {"bar": "missed, with an error in a change of 4.1% among films, against a bar of 3.5% and 19% for predicting no change", "least_change_taken_as_resolved": "7%"}, "dielectric constant κ": {"bar": "missed, with an error in a change of 37% (45% among films), against a bar of 15% and 90% for predicting no change", "least_change_taken_as_resolved": "57%"}, "mean bond length": {"bar": "missed, with an error in a change of 2.7% among films, against a bar of 2% and 22% for predicting no change", "least_change_taken_as_resolved": "4%"}, "mean coordination number": {"bar": "missed, with an error in a change of 13% (15% among films), against a bar of 10% and 69% for predicting no change", "least_change_taken_as_resolved": "17%"}}}, "density_g_per_cm3": {"mean": 6.412, "standard_error": 0.053, "cells": 6}, "youngs_modulus_gpa": {"mean": 99.312, "standard_error": 4.268, "cells": 6}, "refractive_index": {"mean": 2.229, "standard_error": 0.01, "cells": 4}, "static_dielectric_constant": {"mean": 14.771, "standard_error": 0.533, "cells": 4}, "mean_coordination": {"mean": 4.969, "standard_error": 0.036, "cells": 6}, "mean_bond_length_angstrom": {"mean": 2.099, "standard_error": 0.005, "cells": 6}, "formation_energy_ev_per_atom": {"mean": -1.674, "standard_error": 0.008, "cells": 6}, "reuss_lower_bound_on_youngs_modulus_gpa": 90.283, "neighbours": {"In": {"O": {"number": 5.514, "median_distance_angstrom": 2.159}}, "O": {"In": {"number": 2.443, "median_distance_angstrom": 2.159}, "Zn": {"number": 1.425, "median_distance_angstrom": 1.996}}, "Zn": {"O": {"number": 4.25, "median_distance_angstrom": 1.996}}}, "notes_on_the_results": {"remarks": ["1 of the 6 melts showed Bragg peaks at first, and ended amorphous only when cooled again, faster.", "HSE06's highest filled and lowest empty levels at Γ, which may be a defect's, lie 2.07, 1.66, 2.10, 2.10 eV apart in the cells. It puts the six levels on each side of the gap 1.16 eV further apart, on average, than r²SCAN does.", "No Tauc gap is given, since the fitted line ends below the cells' lowest transitions.", "The cells' own indices are 2.204, 2.253, 2.223, 2.236, and those cells' mean density is 6.410 g/cm³.", "These cells' mean spectrum absorbs at the index's wavelength (α is about 2,000 cm⁻¹), so that figure is the real part."]}, "run_times": ["melt and quench on the learned potential PET-MAD-S 1.6, 2 runs (98 atoms): 2,849 to 3,871 s each on 16 vCPUs (AMD EPYC).", "r²SCAN response to a field in our DFT code, 4 runs (96 to 103 atoms): 30 to 36 s each on one H100."]}